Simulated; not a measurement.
{"formula": "HgMn5Cl12", "space_group": "C2/m", "property": "relaxed structure and formation energy", "method": {"name": "r²SCAN+U+rVV10 (U = 1.7 eV on Mn)", "program": "dft", "known_error": "On oxides and halides with a U in our tests, it missed measured formation enthalpies by 0.03 eV per atom and volumes by 2% on average. Its competing phases and elements may have used any of our builds. Put on one zero, their energies agreed within 0.13 meV per atom in nine of ten, but about one magnetic run in fifty ended in another state."}, "notes": ["A learned potential took the relaxation's first steps, and DFT finished it. No distortion of lower symmetry was looked for, except any that an order of spins or orbitals brings, so the crystal may be unstable against one.", "The values with spin–orbit coupling rest on a further run, with no atom moved and the spins started along c. All the others leave it out.", "The hull is built from a list of measured and predicted phases of these elements, in the same method. Most of those were relaxed by a learned potential and then loosely by DFT, which in a few left the potential's cell as it was.", "The energies of the metals with a U, and of O₂, F₂ and Cl₂, each have a shift that is fitted to measured formation enthalpies.", "A label such as Mn1 counts that element's sites, in the structure's order.", "The formation energy is relative to solid Hg, Mn's fitted energy and Cl₂'s fitted energy.", "Our list of phases has no other structure of this formula, so none was compared.", "In our tests on five chlorides and bromides, the gap in r²SCAN with a U was up to 1.5 eV too narrow.", "r²SCAN+U+rVV10 can choose the wrong magnetic order, or give one to a crystal that really has none."], "caution": "Some of these results are doubtful; see the notes after them.", "values": {"formation_energy_eV_per_atom": -1.482, "energy_above_hull_meV_per_atom": 9, "band_gap_eV": 2.88, "density_g_per_cm3": 3.57, "volume_Å3_per_atom": 23.29, "magnetic_order": "ferrimagnetic", "kind_of_order_is_decided_in_this_method": false, "net_moment_μB_per_formula_unit": 5.0, "formation_energy_with_spin_orbit_eV_per_atom": -1.479, "band_gap_with_spin_orbit_eV": 2.87, "dimensions_of_bonding": 2, "is_polar": false, "nearest_neighbours_Å": {"Mn–Cl": 2.54, "Hg–Cl": 2.67}, "neighbours": {"Hg": "6 Cl at 2.67 Å [HgCl₆ octahedron, angles 86 to 94°]", "Mn1, Mn2 and Mn3": "6 Cl at 2.54 to 2.56 Å [MnCl₆ octahedron, angles 86 to 94°]", "Cl1 and Cl3": "3 Mn at 2.55 to 2.56 Å", "Cl2 and Cl4": "2 Mn at 2.54 Å and 1 Hg at 2.67 Å"}, "shortest_distances_of_other_pairs_Å": {"Mn–Mn": 3.73, "Hg–Mn": 3.73}, "lowest_mixture_of_other_formulas": [{"formula": "MnCl2", "space_group": "R-3m", "share_of_atoms": 0.833, "formation_energy_eV_per_atom": -1.635, "structure_is_from": "the Materials Project"}, {"formula": "HgCl2", "space_group": "Pnma", "share_of_atoms": 0.167, "formation_energy_eV_per_atom": -0.77, "structure_is_from": "the Materials Project"}], "energy_above_that_mixture_meV_per_atom": 9}, "structure": {"cell": {"a": 6.452, "b": 11.177, "c": 11.825, "beta": 79.53}, "sites": [["Hg", "2a", 0, 0, 0], ["Mn", "2d", 0, 0.5, 0.5], ["Mn", "4g", 0, 0.3333, 0], ["Mn", "4h", 0, 0.1667, 0.5], ["Cl", "4i", 0.2057, 0, 0.3816], ["Cl", "4i", 0.3905, 0, 0.8767], ["Cl", "8j", 0.2063, 0.3335, 0.3818], ["Cl", "8j", 0.1336, 0.1747, 0.1233]], "relaxed_in": "r²SCAN+U+rVV10 (U = 1.7 eV on Mn)", "before_relaxation": {"source": "a calculated one from the Alexandria database", "space_group": "C2/m", "cell": {"a": 6.501, "b": 11.273, "c": 12.994, "beta": 90.04}, "sites": [["Hg", "2a", 0, 0, 0], ["Mn", "2d", 0, 0.5, 0.5], ["Mn", "4g", 0, 0.3333, 0], ["Mn", "4h", 0, 0.1667, 0.5], ["Cl", "4i", 0.1665, 0, 0.3949], ["Cl", "4i", 0.3535, 0, 0.8897], ["Cl", "8j", 0.1665, 0.3333, 0.3949], ["Cl", "8j", 0.1767, 0.1768, 0.1104]]}}, "notes_on_the_results": {"notes": ["Through its 6 Cl, Hg shares edges with 6 Mn. Through their 6 Cl, Mn1 and Mn3 each share edges with 6 Mn. Through its 6 Cl, Mn2 shares edges with 3 Hg and 3 Mn.", "The strongest bonds, judged by their lengths, form layers, and the shortest contact between those is Cl–Cl at 3.64 Å.", "The magnetic order is undecided, since the lowest states are too close to rank with confidence.", "Occupations of the d shells' natural orbitals, out of 1 for each spin, with U = 1.7 eV on Mn: Mn1, majority 1.00 × 5 and minority 0.09 × 2, 0.02 × 3; Mn2, majority 1.00 × 5 and minority 0.10 × 2, 0.02 × 3; Mn3, majority 1.00 × 5 and minority 0.09 × 2, 0.02 × 3.", "Whether the band gap is direct is left open, since the calculated cell is nearly 3 copies of a smaller one, whose bands it folds together."]}, "run_times": {"relaxation_and_ground_state": ["The learned potential PET-OMat, first guess at the structure, which DFT may not use (18 atoms): 6 s on 4 vCPUs (AMD EPYC).", "r²SCAN+U+rVV10 single point, 31 runs (spin-polarised): from 6 s (36 atoms, 8 k-points, light settings) to 24 s (72 atoms, 6 k-points, light settings) on 16 vCPUs, summing to 5.0 min.", "r²SCAN+U+rVV10 single point, 10 runs (18 atoms, spin-polarised, light settings): from 12 s to 43 s (both of those: 18 k-points) on 4 vCPUs, summing to 4.2 min.", "r²SCAN+U+rVV10 relaxation, 6 runs (spin-polarised): from 14 s (18 atoms, 96 k-points, 2 steps) to 43 s (36 atoms, 48 k-points, 2 steps) on 16 vCPUs (AMD EPYC), summing to 2.1 min.", "r²SCAN+U+rVV10 single point with band energies, 3 runs (18 atoms, spin-polarised): from 10 s (18 k-points, bands at 12 k-points) to 20 s (96 k-points, bands at 67 k-points) on 16 vCPUs (AMD EPYC), summing to 41 s.", "r²SCAN+U+rVV10+SOC single point with band energies (18 atoms, 18 k-points, bands at 12 k-points): 16 s on 16 vCPUs (AMD EPYC).", "Together these used 2.4 vCPU-hours."]}}